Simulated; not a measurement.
{"formula": "KTlSiTe2Se", "space_group": "C2/m", "property": "orbital make-up of the electronic states", "method": {"name": "r²SCAN+rVV10, with Löwdin's projections of the states", "program": "our DFT code", "known_error": "In our tests on 61 crystals, our DFT code and VASP agreed within 0.05 eV on a centre and 1 point on a share nine times in ten, but another choice of orbitals often changes a share by 10 to 60% of itself, and typically moves a centre by 0.1 eV, or by 0.3 for an early metal's d and 0.7 for a metal's p."}, "notes": ["Our DFT code projects the states on free atoms' orbitals, made orthogonal by Löwdin's method, and our own script averages over energy, so counts and shares are approximate.", "A shell's centre is the mean energy of the middle 80% of its filled states, over all its element's atoms, and its marks are the means around their 10% and 90% points. Its count includes its share of the bonds, so a formally empty shell has one too.", "Energies are from the valence-band top, and states are counted down to −17 eV. A shell may have gaps between its marks, so its centre is a mean and needn't be a level. Weight in a distant band can pull a mark far out, and the centre too.", "The shares of the highest filled and the lowest empty state are means over any states that are degenerate with them. Those within 0.3 eV can differ, since a flatter band nearby can outweigh that state.", "The rest of the states lies in shells that aren't named, such as most elements' outer s, or in no orbital, as between the atoms. Most metals' empty p shells aren't projected on, so their neighbours' counts and shares take in part of that weight.", "These states are calculated without spin–orbit coupling, which would split Se 4p, Te 5p and Tl 6p.", "The remaining notes are on the crystal's structure and ground state.", "The gap in r²SCAN+rVV10 is typically 20 to 30% too narrow, by our tests."], "structure": {"cell": {"a": 13.53, "b": 7.279, "c": 9.693, "beta": 121.59}, "sites": [["K", "4i", 0.176, 0, 0.8098], ["Tl", "4i", 0.384, 0, 0.6061], ["Si", "4i", 0.1189, 0, 0.1954], ["Te", "4g", 0, 0.2585, 0], ["Te", "4i", 0.318, 0, 0.2409], ["Se", "4i", 0.112, 0, 0.4201]], "relaxed_in": "r²SCAN+rVV10", "starting_structure": "a calculated one from the Open Quantum Materials Database"}, "values": {"filled_shells": {"K 3p": {"electrons_per_atom": 6.0, "centre_eV": -13.86, "lower_mark_eV": -13.9, "upper_mark_eV": -13.8}, "Tl 6s": {"electrons_per_atom": 1.9, "centre_eV": -4.6, "lower_mark_eV": -5.9, "upper_mark_eV": -1.0}, "Tl 6p": {"electrons_per_atom": 1.1, "centre_eV": null, "lower_mark_eV": null, "upper_mark_eV": -0.7}, "Si 3p": {"electrons_per_atom": 2.4, "centre_eV": null, "lower_mark_eV": null, "upper_mark_eV": -2.1}, "Te 5s": {"electrons_per_atom": 1.8, "centre_eV": -10.41, "lower_mark_eV": -12.1, "upper_mark_eV": -5.3}, "Te 5p": {"electrons_per_atom": 4.4, "centre_eV": -1.87, "lower_mark_eV": -5.2, "upper_mark_eV": -0.4}, "Se 4p": {"electrons_per_atom": 4.6, "centre_eV": -2.02, "lower_mark_eV": -5.0, "upper_mark_eV": -0.7}}, "shares_within_0.3_eV_of_the_valence_band_top_percent": {"Te 5p": 78, "Se 4p": 11, "Tl 6s": 5, "Tl 6p": 2, "Si 3p": 1, "Te 5s": 1, "the rest": 2}, "shares_within_0.3_eV_of_the_conduction_band_bottom_percent": {"Te 5p": 36, "Tl 6p": 16, "Si 3p": 9, "Se 4p": 5, "Tl 6s": 4, "Te 5s": 1, "the rest": 30}, "shares_of_the_highest_filled_state_percent": {"Te 5p": 93, "Se 4p": 7, "the rest": 1}, "shares_of_the_lowest_empty_state_percent": {"Te 5p": 32, "Tl 6p": 19, "Si 3p": 10, "Se 4p": 4, "Tl 6s": 2, "Te 5s": 2, "the rest": 31}}, "ground_state": {"method": "r²SCAN+rVV10", "program": "our DFT code", "energy_above_hull_meV_per_atom": 40, "magnetic_order": "none"}, "notes_on_the_results": {"notes": ["Part of Tl 6p lies far down, among the s bands, which pull its lower mark down to −11.7 eV, and can pull its centre too, which comes out at −3.26 eV, so neither is given as a value.", "Part of Si 3p lies far down, among the s bands, which pull its lower mark down to −11.6 eV, and can pull its centre too, which comes out at −5.03 eV, so neither is given as a value.", "The highest energy at which K 3p holds most of the states is −13.81 eV, and the next band begins 0.50 eV above that."]}, "run_times": {"this_property": ["Our DFT code, r²SCAN+rVV10 single point with density of states (12 atoms, 4×4×4 k-mesh, 9×9×9 k-mesh for the density of states): 58 s on 16 vCPUs (Intel Xeon)."]}}